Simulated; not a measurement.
{"formula": "Ti2Ta4Ga3C3", "space_group": "C2/c", "property": "plasma frequency and Fermi velocity", "method": {"name": "r²SCAN", "program": "The DFT code and BoltzTraP2 26.3.1", "known_error": "In our tests on 28 metals, its plasma frequencies missed the measured ones by 13% in the median and were mostly too high, most of all in the magnets Fe and FeSn, at 1.7 and 2.6 times the measured."}, "notes": ["The sums over the Fermi surface are at 300 K, without spin–orbit coupling. The plasma frequency is Drude's, unscreened. All electrons are taken to have one mean free path λ, which isn't calculated. Correlations that make electrons heavier are left out."], "caution": "Some of these results are doubtful; see the notes after them.", "structure": {"cell": {"a": 9.26, "b": 5.347, "c": 13.849, "beta": 102.87}, "sites": [["Ti", "8f", 0.0528, 0.0823, 0.911], ["Ta", "8f", 0.1132, 0.4145, 0.09], ["Ta", "8f", 0.2212, 0.4177, 0.4099], ["Ga", "4e", 0, 0.5909, 0.25], ["Ga", "8f", 0.1629, 0.0793, 0.2504], ["C", "4c", 0.25, 0.25, 0], ["C", "8f", 0.0828, 0.2481, 0.5]], "relaxed_in": "r²SCAN", "starting_structure": "a calculated one from the Open Quantum Materials Database"}, "values": {"plasma_frequency_eV": 3.87, "rms_fermi_velocity_1e5_m_per_s": 5.1, "resistivity_times_mean_free_path_1e-16_ohm_m2": 18.1, "lowest_plasma_frequency_eV": 3.15, "highest_plasma_frequency_eV": 4.19, "resistivity_times_mean_free_path_along_best_axis_1e-16_ohm_m2": 16.1, "resistivity_times_mean_free_path_along_worst_axis_1e-16_ohm_m2": 23.8}, "ground_state": {"method": "r²SCAN", "program": "dft", "energy_above_hull_meV_per_atom": 0, "magnetic_order": "none"}, "notes_on_the_results": {"notes": ["The plasma frequency is 4.19 eV at 3° from a, 4.17 along b and 3.15 at 3° from the normal to the ab plane, with a root mean square of 3.87. On their own k-mesh, these sums have 0.31 states per eV and atom at the Fermi level.", "The resistivity times λ is 16.1 × 10⁻¹⁶ Ω m² at 5° from a, 16.2 along b and 23.8 at 5° from the normal to the ab plane, with a harmonic mean of 18.1.", "A check of the slopes at some points suggests that the interpolation makes the plasma frequency about 3% too low."]}, "run_times": {"this_property": ["r²SCAN single point with band energies, 23 runs (24 atoms, 144 k-points): from 23 s (bands at 70 k-points) to 2.1 min (bands at 1,122 k-points) on 16 vCPUs, summing to 33 min.", "BoltzTraP2, band interpolation and Boltzmann transport, 4 runs (24 atoms, 8 bands): from 3 s (70 irreducible k-points) to 8 s (1,214 irreducible k-points) on 4 vCPUs (AMD EPYC), summing to 21 s.", "BoltzTraP2, band interpolation and Boltzmann transport, 2 runs (24 atoms, 8 bands): 27 s (3,589 irreducible k-points) and 4.4 min (10,096 irreducible k-points) on 32 vCPUs (AMD EPYC).", "Together these used 11 vCPU-hours."]}}